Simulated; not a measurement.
{"material": "AgMg(110) on Ti-ended Ti₂SnC(0001) (211 MAX structure)", "family": "metal films on conducting carbides and nitrides", "design": {"metal": "AgMg(110)", "substrate": "Ti2SnC(0001):Ti"}, "interface": "AgMg(110) on Ti-ended Ti₂SnC(0001) (211 MAX structure)", "metal_structure": "caesium chloride", "model": "A clean film on a clean face, at 0 K. It is strained to a common cell with at least six of its atoms to a layer, and never to a smaller one or a multiple of that, even where the two lattices match, so it usually meets the face at many different sites. The work of adhesion is the work to part them, or twice the metal's surface energy if that is less. The contact angle follows from it by the Young–Dupré equation.", "method": "r²SCAN+rVV10 with PAW at 450 eV, in the DFT code. The learned potential PET-MAD searched for the face's reconstruction and the film's placing, and DFT relaxed the lowest that it found, with the ceramic's lower half held and the film's outer layers rigid. There is no dipole correction. Each material's crystal and surface energy, and an insulator's band edges, were calculated once beforehand, and aren't among this design's timed runs.", "check_against_measurements": {"summary": "The work of adhesion was compared with published wetting, mostly read at second hand (Samsonov 1980, Xiao 1996, Nicholas 1998, Frage 2002, and others). Nearly all is of liquid drops, whose works were divided by 0.78, the median ratio of the liquids' measured tensions to the calculated surface energies. Only six pairs on these crystals were scored, too few for a verdict. Changes between Ag, Cu, Co and Ni on TiN were 0.89 J/m² off, against 1.68 for predicting none. The one change of substrate was 2.7 J/m² off, against a single doubtful angle for Co on ZrN, so the least change is supported only for a change of metal. On TiN and TiC, Ag, Cu, Co and Sn came out 0.5 to 1.2 J/m² too high. Pairs that reacted in the laboratory or were disputed were left out, though some are allowed here, such as Co on TiC. The angle was not scored, and the height is unchecked. Those six are all on the rock salt structure. Two that were found later, Cu on Mo₂C and Ag on Ti₂SnC, were missed by 0.1 and 0.2 J/m². The second was calculated to wet fully, so its value is just twice silver's surface energy. The other structures are unchecked, as are films of Sb, Bi and compounds.", "properties": {"work of adhesion": {"bar": "missed, with an error in a change of 1.30 J/m² where at most 0.45 was allowed, on 4 independent changes where 8 were needed", "least_change_taken_as_resolved": "1.5 J/m²"}}}, "warnings": ["This face's ending names its highest atoms, or an ionic crystal's highest cation, which needn't make up its whole outer plane.", "The film is perfectly ordered, and none of its elements is let gather at a face. Its contact angle is only formal."], "work_of_adhesion_J_per_m2": 2.18, "work_to_part_J_per_m2": 3.12, "work_to_part_before_sides_relax_J_per_m2": 3.23, "work_to_part_by_PET_MAD_J_per_m2": 2.86, "given_back_as_sides_relax_J_per_m2": {"film": 0.09, "ceramic": 0.02}, "contact_angle_degrees": 0, "metal_surface_energy_J_per_m2": 1.09, "ceramic_surface_energy_mean_of_both_faces_J_per_m2": 2.21, "first_layer_above_highest_ceramic_atom_angstrom": 2.42, "first_layer_to_nearest_ceramic_atom": {"Ag–Ti": {"least_angstrom": 2.8, "mean_angstrom": 2.83, "film_atoms": 6, "film_atoms_near_the_least": 6, "near_means_within_angstrom": 0.35}, "Ag–C": {"least_angstrom": 3.52, "mean_angstrom": 3.66, "film_atoms": 6, "film_atoms_near_the_least": 6, "near_means_within_angstrom": 0.35}, "Ag–Sn": {"least_angstrom": 7.08, "mean_angstrom": 7.09, "film_atoms": 6, "film_atoms_near_the_least": 6, "near_means_within_angstrom": 0.35}, "Mg–Ti": {"least_angstrom": 2.94, "mean_angstrom": 2.96, "film_atoms": 6, "film_atoms_near_the_least": 6, "near_means_within_angstrom": 0.35}, "Mg–C": {"least_angstrom": 3.64, "mean_angstrom": 3.77, "film_atoms": 6, "film_atoms_near_the_least": 6, "near_means_within_angstrom": 0.35}, "Mg–Sn": {"least_angstrom": 7.22, "mean_angstrom": 7.23, "film_atoms": 6, "film_atoms_near_the_least": 6, "near_means_within_angstrom": 0.35}}, "in_the_top_angstrom_of_a_cell_of_the_bare_face": "1 Ti", "area_angstrom2": 94.9, "film_principal_strains": [0.0504, -0.015], "angle_as_laid_between_film_shortest_in_plane_bond_and_face_shortest_repeat_degrees": 0.0, "k_mesh": [3, 2, 1], "crystals": ["Ti₂SnC is indexed in P63/mmc, with a = 3.156 Å, c = 13.692 Å, as DFT relaxed it. It started from the Materials Project's entry mp-3871, which PET-MAD relaxed first.", "AgMg is indexed in Pm-3m, with a = 3.288 Å, as DFT relaxed it. It started from the Crystallography Open Database's entry 1509456, which PET-MAD relaxed first."], "structure_relaxed_by_PET_MAD": {"cell_angstrom": [[6.312, 5.467, 0.0], [-7.89, 8.2, 0.0], [0.0, 0.0, 31.997]], "elements": ["Ti", "Ti", "Ti", "Ti", "Ti", "Ti", "Ti", "Ti", "Ti", "Ti", "Ti", "C", "C", "C", "C", "C", "C", "C", "C", "C", "C", "C", "Ti", "Ti", "Ti", "Ti", "Ti", "Ti", "Ti", "Ti", "Ti", "Ti", "Ti", "Sn", "Sn", "Sn", "Sn", "Sn", "Sn", "Sn", "Sn", "Sn", "Sn", "Sn", "Ti", "Ti", "Ti", "Ti", "Ti", "Ti", "Ti", "Ti", "Ti", "Ti", "Ti", "C", "C", "C", "C", "C", "C", "C", "C", "C", "C", "C", "Ti", "Ti", "Ti", "Ti", "Ti", "Ti", "Ti", "Ti", "Ti", "Ti", "Ti", "Sn", "Sn", "Sn", "Sn", "Sn", "Sn", "Sn", "Sn", "Sn", "Sn", "Sn", "Mg", "Mg", "Mg", "Mg", "Mg", "Mg", "Ag", "Ag", "Ag", "Ag", "Ag", "Ag", "Mg", "Mg", "Mg", "Mg", "Mg", "Mg", "Ag", "Ag", "Ag", "Ag", "Ag", "Ag", "Mg", "Mg", "Mg", "Mg", "Mg", "Mg", "Ag", "Ag", "Ag", "Ag", "Ag", "Ag", "Mg", "Mg", "Mg", "Mg", "Mg", "Mg", "Ag", "Ag", "Ag", "Ag", "Ag", "Ag"], "positions_angstrom": [[-4.78, 6.363, 17.109], [-3.176, 9.079, 17.104], [-3.141, 3.655, 17.155], [-1.587, 6.379, 17.119], [-0.024, 9.084, 17.142], [4.796, 6.415, 17.11], [0.043, 3.686, 17.139], [1.617, 6.401, 17.118], [-1.604, 11.859, 17.089], [-6.289, 9.116, 17.093], [3.177, 3.694, 17.107], [-4.736, 8.186, 15.99], [-3.154, 10.931, 16.012], [-3.162, 5.459, 16.029], [-1.585, 8.189, 16.002], [-0.017, 10.916, 16.016], [-1.547, 2.763, 16.023], [0.02, 5.482, 16.025], [1.589, 8.21, 16.022], [-7.866, 8.212, 15.991], [1.607, 2.758, 16.016], [3.193, 5.496, 16.012], [-3.158, 7.272, 14.898], [-1.579, 10.015, 14.902], [-1.567, 4.568, 14.915], [0.01, 7.292, 14.909], [1.576, 10.016, 14.915], [0.026, 1.85, 14.898], [1.598, 4.578, 14.902], [3.18, 7.314, 14.909], [-6.307, 7.28, 14.886], [-4.72, 10.032, 14.896], [4.75, 4.569, 14.89], [-4.729, 6.366, 12.55], [-3.151, 9.103, 12.551], [-3.148, 3.644, 12.558], [-1.57, 6.372, 12.554], [0.006, 9.104, 12.555], [4.745, 6.382, 12.553], [0.009, 3.648, 12.556], [1.59, 6.38, 12.556], [-1.574, 11.837, 12.548], [-6.304, 9.109, 12.55], [3.164, 3.645, 12.551], [-3.156, 7.289, 10.214], [-1.578, 10.022, 10.214], [-1.578, 4.556, 10.214], [0.0, 7.289, 10.214], [1.578, 10.022, 10.214], [0.0, 1.822, 10.214], [1.578, 4.556, 10.214], [3.156, 7.289, 10.214], [-6.312, 7.289, 10.214], [-4.734, 10.022, 10.214], [4.734, 4.556, 10.214], [-4.734, 8.2, 9.098], [-3.156, 10.933, 9.098], [-3.156, 5.467, 9.098], [-1.578, 8.2, 9.098], [-0.0, 10.933, 9.098], [-1.578, 2.733, 9.098], [-0.0, 5.467, 9.098], [1.578, 8.2, 9.098], [6.312, 5.467, 9.098], [1.578, 2.733, 9.098], [3.156, 5.467, 9.098], [-4.734, 6.378, 7.999], [-3.156, 9.111, 7.999], [-3.156, 3.644, 7.999], [-1.578, 6.378, 7.999], [0.0, 9.111, 7.999], [4.734, 6.378, 7.999], [0.0, 3.644, 7.999], [1.578, 6.378, 7.999], [-1.578, 11.844, 7.999], [-6.312, 9.111, 7.999], [3.156, 3.644, 7.999], [-3.151, 7.286, 5.5], [-1.573, 10.019, 5.5], [-1.573, 4.552, 5.5], [0.005, 7.286, 5.5], [1.583, 10.019, 5.5], [0.005, 1.819, 5.5], [1.583, 4.552, 5.5], [3.161, 7.286, 5.5], [-6.307, 7.286, 5.5], [-4.729, 10.019, 5.5], [4.739, 4.552, 5.5], [2.99, 11.535, 19.653], [-1.173, 15.558, 19.63], [-0.467, 10.989, 19.656], [-1.561, 20.2, 19.65], [-4.556, 15.136, 19.644], [2.293, 15.97, 19.626], [0.892, 13.453, 19.539], [-3.06, 17.67, 19.533], [-2.604, 13.017, 19.521], [4.423, 14.002, 19.561], [-6.361, 17.253, 19.54], [0.269, 18.087, 19.545], [2.62, 13.787, 21.881], [-1.353, 17.868, 21.891], [-0.823, 13.307, 21.867], [-0.243, 8.784, 21.906], [-4.737, 17.431, 21.904], [-4.246, 12.84, 21.868], [1.196, 11.301, 21.911], [-2.803, 15.348, 21.911], [-2.261, 10.814, 21.871], [-3.277, 19.951, 21.939], [-6.196, 14.898, 21.94], [0.606, 15.814, 21.883], [2.877, 11.502, 24.172], [-1.068, 15.602, 24.172], [-0.542, 11.046, 24.172], [-1.594, 20.157, 24.172], [-4.487, 15.146, 24.172], [2.351, 16.057, 24.172], [0.905, 13.552, 24.172], [-3.04, 17.652, 24.172], [-2.514, 13.096, 24.172], [4.324, 14.007, 24.172], [-6.46, 17.196, 24.172], [0.379, 18.107, 24.172], [2.614, 13.779, 26.497], [-1.331, 17.879, 26.497], [-0.805, 13.324, 26.497], [-0.279, 8.768, 26.497], [-4.75, 17.424, 26.497], [-4.224, 12.868, 26.497], [1.168, 11.274, 26.497], [-2.777, 15.374, 26.497], [-2.251, 10.818, 26.497], [-3.304, 19.929, 26.497], [-6.197, 14.918, 26.497], [0.642, 15.829, 26.497]]}, "structure_relaxed_by_DFT": {"cell_angstrom": [[6.312, 5.467, 0.0], [-7.89, 8.2, 0.0], [0.0, 0.0, 31.997]], "elements": ["Ti", "Ti", "Ti", "Ti", "Ti", "Ti", "Ti", "Ti", "Ti", "Ti", "Ti", "C", "C", "C", "C", "C", "C", "C", "C", "C", "C", "C", "Ti", "Ti", "Ti", "Ti", "Ti", "Ti", "Ti", "Ti", "Ti", "Ti", "Ti", "Sn", "Sn", "Sn", "Sn", "Sn", "Sn", "Sn", "Sn", "Sn", "Sn", "Sn", "Ti", "Ti", "Ti", "Ti", "Ti", "Ti", "Ti", "Ti", "Ti", "Ti", "Ti", "C", "C", "C", "C", "C", "C", "C", "C", "C", "C", "C", "Ti", "Ti", "Ti", "Ti", "Ti", "Ti", "Ti", "Ti", "Ti", "Ti", "Ti", "Sn", "Sn", "Sn", "Sn", "Sn", "Sn", "Sn", "Sn", "Sn", "Sn", "Sn", "Mg", "Mg", "Mg", "Mg", "Mg", "Mg", "Ag", "Ag", "Ag", "Ag", "Ag", "Ag", "Mg", "Mg", "Mg", "Mg", "Mg", "Mg", "Ag", "Ag", "Ag", "Ag", "Ag", "Ag", "Mg", "Mg", "Mg", "Mg", "Mg", "Mg", "Ag", "Ag", "Ag", "Ag", "Ag", "Ag", "Mg", "Mg", "Mg", "Mg", "Mg", "Mg", "Ag", "Ag", "Ag", "Ag", "Ag", "Ag"], "positions_angstrom": [[-4.788, 6.366, 17.069], [-3.192, 9.078, 17.062], [-3.149, 3.648, 17.109], [-1.596, 6.38, 17.077], [-0.033, 9.073, 17.097], [4.778, 6.411, 17.066], [0.032, 3.688, 17.093], [1.606, 6.401, 17.074], [-1.622, 11.861, 17.057], [-6.302, 9.122, 17.053], [3.162, 3.694, 17.063], [-4.754, 8.19, 15.959], [-3.167, 10.929, 15.977], [-3.174, 5.46, 15.998], [-1.602, 8.191, 15.966], [-0.029, 10.915, 15.992], [-1.561, 2.76, 15.984], [0.006, 5.484, 15.991], [1.574, 8.209, 15.982], [-7.883, 8.213, 15.966], [1.592, 2.756, 15.976], [3.176, 5.496, 15.976], [-3.174, 7.271, 14.862], [-1.593, 10.014, 14.867], [-1.582, 4.566, 14.874], [-0.006, 7.29, 14.868], [1.563, 10.015, 14.879], [0.011, 1.848, 14.862], [1.581, 4.578, 14.86], [3.165, 7.311, 14.868], [-6.324, 7.278, 14.855], [-4.736, 10.032, 14.856], [4.735, 4.568, 14.853], [-4.737, 6.373, 12.531], [-3.16, 9.107, 12.53], [-3.154, 3.651, 12.535], [-1.577, 6.38, 12.532], [-0.002, 9.11, 12.534], [4.738, 6.388, 12.532], [0.003, 3.654, 12.532], [1.583, 6.388, 12.533], [-1.581, 11.843, 12.529], [-6.314, 9.113, 12.53], [3.157, 3.65, 12.529], [-3.156, 7.289, 10.214], [-1.578, 10.022, 10.214], [-1.578, 4.556, 10.214], [0.0, 7.289, 10.214], [1.578, 10.022, 10.214], [0.0, 1.822, 10.214], [1.578, 4.556, 10.214], [3.156, 7.289, 10.214], [-6.312, 7.289, 10.214], [-4.734, 10.022, 10.214], [4.734, 4.556, 10.214], [-4.734, 8.2, 9.098], [-3.156, 10.933, 9.098], [-3.156, 5.467, 9.098], [-1.578, 8.2, 9.098], [-0.0, 10.933, 9.098], [-1.578, 2.733, 9.098], [-0.0, 5.467, 9.098], [1.578, 8.2, 9.098], [6.312, 5.467, 9.098], [1.578, 2.733, 9.098], [3.156, 5.467, 9.098], [-4.734, 6.378, 7.999], [-3.156, 9.111, 7.999], [-3.156, 3.644, 7.999], [-1.578, 6.378, 7.999], [0.0, 9.111, 7.999], [4.734, 6.378, 7.999], [0.0, 3.644, 7.999], [1.578, 6.378, 7.999], [-1.578, 11.844, 7.999], [-6.312, 9.111, 7.999], [3.156, 3.644, 7.999], [-3.151, 7.286, 5.5], [-1.573, 10.019, 5.5], [-1.573, 4.552, 5.5], [0.005, 7.286, 5.5], [1.583, 10.019, 5.5], [0.005, 1.819, 5.5], [1.583, 4.552, 5.5], [3.161, 7.286, 5.5], [-6.307, 7.286, 5.5], [-4.729, 10.019, 5.5], [4.739, 4.552, 5.5], [2.981, 11.522, 19.616], [-1.18, 15.577, 19.589], [-0.443, 11.002, 19.607], [-1.561, 20.193, 19.609], [-4.553, 15.156, 19.598], [2.329, 16.0, 19.595], [0.933, 13.479, 19.478], [-3.072, 17.699, 19.457], [-2.588, 13.046, 19.465], [4.441, 13.994, 19.464], [-6.366, 17.242, 19.467], [0.266, 18.107, 19.446], [2.636, 13.781, 21.812], [-1.346, 17.861, 21.819], [-0.816, 13.304, 21.788], [-0.247, 8.774, 21.838], [-4.732, 17.422, 21.839], [-4.257, 12.836, 21.795], [1.2, 11.285, 21.871], [-2.805, 15.338, 21.862], [-2.244, 10.814, 21.823], [-3.274, 19.937, 21.903], [-6.196, 14.907, 21.898], [0.612, 15.797, 21.822], [2.88, 11.494, 24.1], [-1.066, 15.594, 24.1], [-0.54, 11.039, 24.1], [-1.592, 20.15, 24.1], [-4.485, 15.139, 24.1], [2.354, 16.05, 24.1], [0.907, 13.544, 24.1], [-3.038, 17.644, 24.1], [-2.512, 13.089, 24.1], [4.326, 14.0, 24.1], [-6.457, 17.188, 24.1], [0.381, 18.1, 24.1], [2.617, 13.772, 26.425], [-1.329, 17.872, 26.425], [-0.803, 13.316, 26.425], [-0.276, 8.761, 26.425], [-4.748, 17.416, 26.425], [-4.222, 12.861, 26.425], [1.17, 11.266, 26.425], [-2.775, 15.366, 26.425], [-2.249, 10.811, 26.425], [-3.301, 19.922, 26.425], [-6.194, 14.911, 26.425], [0.644, 15.822, 26.425]]}, "work_of_adhesion_is_capped": "The calculated work to part is larger than the metal's own work of cohesion, so the work of adhesion is the latter. The work to part is the interface's, and a margin of under about 0.1 J/m² doesn't settle which would break first.", "run_times": ["search of a film's placings with PET-MAD (136 atoms): 70 s on 16 vCPUs (AMD EPYC).", "r²SCAN+rVV10 relaxation of a slab, 5 runs (48 to 136 atoms): 37 to 280 s each on 16 vCPUs (AMD EPYC, Intel Xeon)."]}